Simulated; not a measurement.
{"formula": "ZnPtF6", "space_group": "R-3", "property": "point defect", "of": {"defect": "Li on Zn's site"}, "method": {"name": "DD-RSH-CAM supercell at one k-point, with the atoms held where r²SCAN left them after a search in PBEsol, and corrected for its size", "program": "VASP 6.6.1, with our DFT code for the band gap and the permittivities, and pydefect 0.10.1 for the correction", "known_error": "Four deep acceptors' levels were 0.4 to 1.2 eV deeper than measured."}, "notes": ["Charges from +3 to −1 were calculated, in a supercell of 64 atoms whose images lie 9.9 Å apart. There, at one k-point, VASP relaxed 13 defect structures with PBEsol, and then, with r²SCAN, the best at each charge that the defect held. A relaxation stops, often at its first step in the second functional, once it is predicted to gain under 4 meV more in the first or 8 meV in the second, and that gain is counted. One that runs out of steps may have up to 50 meV left. The size correction (after Kumagai and Oba) uses a static permittivity of 5.3 to 6.1 by axis.", "Only the nearest neighbours are listed, so longer bonds may be left out.", "The remaining notes are on the crystal's structure and ground state.", "In our tests on compounds of Rh, Ir, Pd, Pt or Au with oxygen or a halogen, the gap in r²SCAN was typically 30 to 50% narrower than HSE06's, which may itself be too wide.", "With spin–orbit coupling a gap in r²SCAN is usually too narrow, so it needn't be nearer the real one than the gap without."], "values": {"host_band_gap_eV": 7.49, "stable_charges": [0, -1], "further_charges_may_be_stable": true, "transition_levels": [{"charges": "0/-1", "above_valence_band_eV": 2.12, "below_conduction_band_eV": 5.37}]}, "structure": {"cell": {"a": 4.971, "c": 13.79}, "sites": [["Zn", "3a", 0, 0, 0], ["Pt", "3b", 0, 0, 0.5], ["F", "18f", 0.0084, 0.3556, 0.2488]], "relaxed_in": "r²SCAN", "starting_structure": "a measured one from the Crystallography Open Database"}, "ground_state": {"method": "r²SCAN", "program": "our DFT code", "energy_above_hull_meV_per_atom": 0, "magnetic_order": "none"}, "notes_on_the_results": {"notes": ["VASP then ran DD-RSH-CAM on three of the defect's structures and on the perfect cell, with the atoms held. Those are the states that were stable in r²SCAN or might become so, and the hybrid hasn't tested any other charge. The valence-band top is the perfect cell's highest level, moved by r²SCAN's step from its k-point to the true top, and the gap of 7.5 eV is DD-RSH-CAM's by our DFT code. These values leave out spin–orbit coupling, which narrows the ground state's gap by 0.11 eV. DD-RSH-CAM's share of exact exchange falls from 100% at short range to 33% at long range, which is the inverse of the crystal's electronic permittivity, and is half way between at 0.3 Å. Where a band edge is made of d levels whose shell isn't full, DD-RSH-CAM's gap can be far too wide: by 1 to 3 eV in the monoxides from MnO to NiO (Liu et al., 2020, J. Phys.: Condens. Matter 32, 015502). In our tests it is 0.7 eV too wide in TiO₂, whose shell is empty, and in LiCoO₂, whose cobalt has no moment, it is 6.5 eV where HSE06 gives 4.2.", "As the Fermi level rises through the gap, the defect's charge goes from 0 to −1. (0/−1) lies 2.12 eV above the valence-band top and 5.37 eV below the conduction-band bottom. No positive state was found to be stable in the gap (but no starting structure put a second hole into the first one's distortion).", "Counting from the valence-band top, the study from r²SCAN's energies, in HSE06's gap of 4.4 eV, has (0/−1) at 1.48 eV. That puts (0/−1) 2.88 eV below HSE06's conduction-band bottom.", "At a charge of −1, it has 6 F at 1.99 to 2.03 Å, where Zn had 6 F at 2.02 Å. At a charge of 0, with one unpaired electron and 61% of the atoms' spin on one Pt, it has 6 F at 1.87 to 2.27 Å, where Zn had 6 F at 2.02 Å.", "The study in r²SCAN traps a hole 1.48 eV from the valence-band top, at a charge of 0. Methods can differ by half an eV or more on such a carrier, even on one structure."]}, "run_times": {"this_property": ["Our DFT code, r²SCAN DFPT permittivity and Born charges with their ground state (8 atoms, 196 k-points): 60 s on 16 vCPUs (AMD EPYC).", "Our DFT code, RPA@r²SCAN dielectric matrix at one q-point with its ground state (8 atoms, 9 k-points, 883 empty bands, 150 eV screening cutoff): 22 s on 4 vCPUs (AMD EPYC).", "Our DFT code, DD-RSH-CAM single point (8 atoms, 98 k-points): 25 s on 16 vCPUs (AMD EPYC).", "Our DFT code, DD-RSH-CAM's screened stand-in single point with band energies (8 atoms, 98 k-points, bands at 1 k-point): 32 s on 16 vCPUs (AMD EPYC).", "Our DFT code, r²SCAN single point (8 atoms, 98 k-points): 3 s on 4 vCPUs (Intel Xeon).", "Our DFT code, HSE06 single point with band energies (8 atoms, 98 k-points, bands at 1 k-point): 16 s on 16 vCPUs (Intel Xeon).", "Our DFT code, r²SCAN single point with band energies (8 atoms, 6×6×6 k-mesh, bands at 4 k-points): 5 s on 4 vCPUs (Intel Xeon).", "Our DFT code, r²SCAN DFPT Γ-point phonons, permittivity and Born charges with their ground state (8 atoms, 196 k-points): 1.9 min on 16 vCPUs (Intel Xeon).", "pydefect, finite-size charge corrections, 20 runs: 2 to 3 s each on 4 vCPUs (AMD EPYC), summing to 41 s.", "Its runs, timed or not, include those on the perfect crystal, and the semilocal search for the defect's structures."]}}